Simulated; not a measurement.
{"formula": "Cd4ZnSe5", "space_group": "R3m", "property": "band gap under pressure", "method": {"name": "r²SCAN+rVV10, from cells of slightly less and more volume with the shape and atoms relaxed, at 0 K", "program": "dft", "known_error": "In our tests of r²SCAN on nine mostly stiff crystals without moments, the gap's dE/d ln V was on average 1.0 eV from the measured one and its dE/dP 7 meV per GPa, though a soft crystal's error per GPa can be many times that."}, "caution": "The crystal's structure or ground state is in some doubt; see the notes after the results.", "values": {"gap_slope_with_pressure_meV_per_GPa": 36.8, "gap_slope_with_log_volume_eV": -2.05, "least_direct_gap_slope_with_log_volume_eV": -2.05, "hydrostatic_bulk_modulus_GPa": 55.7}, "structure": {"cell": {"a": 4.24, "c": 52.336}, "sites": [["Cd", "3a", 0, 0, 0], ["Cd", "3a", 0, 0, 0.1965], ["Cd", "3a", 0, 0, 0.4018], ["Cd", "3a", 0, 0, 0.5983], ["Zn", "3a", 0, 0, 0.7986], ["Se", "3a", 0, 0, 0.0503], ["Se", "3a", 0, 0, 0.2468], ["Se", "3a", 0, 0, 0.4523], ["Se", "3a", 0, 0, 0.6485], ["Se", "3a", 0, 0, 0.8452]], "relaxed_in": "r²SCAN+rVV10", "starting_structure": "a calculated one from the Alexandria database"}, "ground_state": {"method": "r²SCAN+rVV10", "program": "dft", "energy_above_hull_meV_per_atom": 18, "band_gap_eV": 1.05, "magnetic_order": "none"}, "notes_on_the_results": {"notes": ["With 2% less and more volume (steps of 0.02 in ln V), and the shape and atoms relaxed, the pressure changes by +1.16 and −1.06 GPa, which is a bulk modulus of 55.7 GPa. Each 1% of volume changes a by 0.36% and c by 0.29%.", "The r²SCAN+rVV10 gap changes by +41 meV when squeezed and by −41 meV when stretched, so dE/d ln V is −2.05 eV and dE/dP is 36.8 meV per GPa.", "The gap stays direct, so the least direct gap has nearly the same slope.", "The remaining notes are on the crystal's structure and ground state.", "At its size, the gap in r²SCAN+rVV10 is typically 20 to 40% too narrow, by our tests, and can be under half the real one."]}, "run_times": {"this_property": ["r²SCAN+rVV10 relaxation in a fixed cell, 5 runs (10 atoms, 169 k-points): from 9 s (2 steps) to 22 s (4 steps) on 16 vCPUs (AMD EPYC), summing to 71 s.", "r²SCAN+rVV10 single point with band energies, 3 runs (10 atoms, 49 k-points, bands at 19 k-points): 19 to 28 s each on 4 vCPUs, summing to 74 s.", "Together these used 24 vCPU-minutes."]}}